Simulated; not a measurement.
{"formula": "Zr2TiSnO8", "space_group": "P2", "property": "electronic permittivity and Born charges", "method": {"name": "HSE06 perturbation theory, with the ions held, on the structure from r²SCAN", "program": "dft", "known_error": "In our tests of HSE06 on 19 crystals without moments, the electronic permittivity was typically 2% from the measured one, and at worst 35% too low."}, "notes": ["The indices and the reflectance, at normal incidence, hold well below the gap and above the vibrations, and the polarisability is by Clausius and Mossotti's relation. A single permittivity is a mean over directions, and the single index and the reflectance follow from the mean electronic permittivity. The principal indices are listed lowest first, and the birefringence is their spread.", "Tensors have x along a and y in the plane of a and b, and a Born tensor is that of the atom at its site's listed position, with a row for each direction of the field. An element's sites are numbered in the structure's order.", "The structure's stability wasn't tested in HSE06.", "The values leave out spin–orbit coupling.", "The remaining notes are on the crystal's structure and ground state.", "In a wide-gap oxide of Ti, V, Nb, Ta, Mo or W, the gap in r²SCAN is typically 0 to 15% below the measured edge of absorption, by our tests."], "values": {"electronic_permittivity": 4.58, "refractive_index": 2.14, "principal_refractive_indices": [2.083, 2.156, 2.18], "birefringence": 0.097, "reflectance_below_the_gap": 0.132, "electronic_polarisability_Å3_per_formula_unit": 18.4, "electronic_permittivity_tensor": [[4.68, 0, 0.05], [0, 4.34, 0], [0.05, 0, 4.72]], "born_charges_e": [{"site": "Zr1", "mean": 5.48, "tensor": [[5.19, 0, 0.14], [0, 5.15, 0], [0.2, 0, 6.1]]}, {"site": "Zr2", "mean": 5.53, "tensor": [[5.99, 0, -0.41], [0, 5.22, 0], [0.05, 0, 5.38]]}, {"site": "Ti", "mean": 5.39, "tensor": [[5.64, 0, 0.52], [0, 4.96, 0], [0.31, 0, 5.56]]}, {"site": "Sn", "mean": 4.76, "tensor": [[4.89, 0, 0.12], [0, 4.43, 0], [-0.14, 0, 4.97]]}, {"site": "O1", "mean": -2.8, "tensor": [[-2.93, -1.13, 1.03], [-1.09, -2.53, -0.01], [0.95, -0.19, -2.93]]}, {"site": "O2", "mean": -2.52, "tensor": [[-2.45, 0.5, 0.71], [0.54, -2.26, 0.3], [0.7, 0.42, -2.85]]}, {"site": "O3", "mean": -2.62, "tensor": [[-2.9, 1.3, -0.93], [1.25, -2.58, 0.41], [-0.9, 0.32, -2.39]]}, {"site": "O4", "mean": -2.63, "tensor": [[-2.57, -0.72, -0.99], [-0.83, -2.51, 0.03], [-0.96, 0.06, -2.82]]}]}, "structure": {"cell": {"a": 4.824, "b": 5.693, "c": 5.15, "beta": 90.73}, "sites": [["Zr", "1a", 0, 0, 0], ["Zr", "1d", 0.5, 0.1359, 0.5], ["Ti", "1b", 0, 0.6456, 0.5], ["Sn", "1c", 0.5, 0.5064, 0], ["O", "2e", 0.2189, 0.9277, 0.6696], ["O", "2e", 0.2297, 0.7189, 0.1882], ["O", "2e", 0.2558, 0.4471, 0.6658], ["O", "2e", 0.2825, 0.2262, 0.1675]], "relaxed_in": "r²SCAN", "starting_structure": "a calculated one from the Materials Project"}, "ground_state": {"method": "r²SCAN", "program": "dft", "energy_above_hull_meV_per_atom": 52, "magnetic_order": "none"}, "run_times": {"this_property": ["HSE06 single point (12 atoms, 3×3×3 k-mesh): 10 s on 16 vCPUs (Intel Xeon).", "HSE06 DFPT permittivity and Born charges with their ground state (12 atoms, 3×3×3 k-mesh, further k-points of its own for the field's response): 70 s on 16 vCPUs (Intel Xeon).", "Together these used 21 vCPU-minutes."]}}